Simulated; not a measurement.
{"series": "The (211) twin boundary in rutile crystals", "what_changes": "the crystal", "about": "These values are gathered from the members' own records, and the series may have further members that aren't given here. A pair of members is compared in the methods that have both. The methods disagree on it if two put it in opposite orders, each by more than any stated margin, and it's otherwise too close to tell if one is within that margin. Signs are counted likewise. A percentage is null where the mean size is within the margin. Agreement between methods doesn't show that they're right.", "quantities": [{"quantity": "the boundary's energy, in J/m²", "methods_and_checks": [{"for": ["IrO2"], "about": "DFT at 0 K in the DFT code, on the lowest form that a search with potentials found, but for any that was set aside. The boundary has the crystal's own composition. The parted faces keep the boundary's repeat, with no larger reconstruction, and may keep part of the boundary. A larger repeat or a further search may find a weaker cut. Our energies of conducting compounds' boundaries have no lab check, as we found no usable measurement."}, {"for": ["SnO2", "TiO2"], "about": "DFT at 0 K in the DFT code, on the lowest form that a search with potentials found, but for any that was set aside. r²SCAN relaxed it, and HSE06 and PBEsol are single points, scaled to their own bulk volumes. The boundary has the crystal's own composition. The parted faces keep the boundary's repeat, with no larger reconstruction, and may keep part of the boundary. A larger repeat or a further search may find a weaker cut. Too few measurements could be compared to pass or fail our energies of oxides' boundaries. The mean error of r²SCAN was 0.83 J/m² for 2 loosely measured polycrystals, MgO and Al₂O₃ (45% of their size). Two or three ordered boundaries stood for each."}], "members": [{"member": "IrO2"}, {"member": "SnO2", "r²SCAN": 0.961, "HSE06": 0.995, "PBEsol": 0.852}, {"member": "TiO2", "note": "In our r²SCAN runs a stack of (101) twins, which is the α-PbO₂ structure, lies below rutile, so a boundary can gain by growing it.", "r²SCAN": 0.652, "HSE06": 0.685, "PBEsol": 0.601}]}, {"quantity": "the work of separation, in J/m²", "methods_and_checks": [{"for": ["IrO2"], "about": "DFT at 0 K in the DFT code, on the lowest form that a search with potentials found, but for any that was set aside. The boundary has the crystal's own composition. The parted faces keep the boundary's repeat, with no larger reconstruction, and may keep part of the boundary. A larger repeat or a further search may find a weaker cut. Our energies of conducting compounds' boundaries have no lab check, as we found no usable measurement."}, {"for": ["SnO2", "TiO2"], "about": "DFT at 0 K in the DFT code, on the lowest form that a search with potentials found, but for any that was set aside. r²SCAN relaxed it, and HSE06 and PBEsol are single points, scaled to their own bulk volumes. The boundary has the crystal's own composition. The parted faces keep the boundary's repeat, with no larger reconstruction, and may keep part of the boundary. A larger repeat or a further search may find a weaker cut. Too few measurements could be compared to pass or fail our energies of oxides' boundaries. The mean error of r²SCAN was 0.83 J/m² for 2 loosely measured polycrystals, MgO and Al₂O₃ (45% of their size). Two or three ordered boundaries stood for each."}], "members": [{"member": "IrO2"}, {"member": "SnO2", "r²SCAN": 2.61, "HSE06": 2.31, "PBEsol": 2.34}, {"member": "TiO2", "note": "In our r²SCAN runs a stack of (101) twins, which is the α-PbO₂ structure, lies below rutile, so a boundary can gain by growing it.", "r²SCAN": 1.71, "HSE06": 1.39, "PBEsol": 1.52}]}, {"quantity": "the excess volume, in Å³/Å²", "methods_and_checks": [{"for": ["IrO2"], "about": "DFT at 0 K in the DFT code, on the lowest form that a search with potentials found, but for any that was set aside. The boundary has the crystal's own composition. The parted faces keep the boundary's repeat, with no larger reconstruction, and may keep part of the boundary. A larger repeat or a further search may find a weaker cut. Our energies of conducting compounds' boundaries have no lab check, as we found no usable measurement."}, {"for": ["SnO2", "TiO2"], "about": "DFT at 0 K in the DFT code, on the lowest form that a search with potentials found, but for any that was set aside. r²SCAN relaxed it, and HSE06 and PBEsol are single points, scaled to their own bulk volumes. The boundary has the crystal's own composition. The parted faces keep the boundary's repeat, with no larger reconstruction, and may keep part of the boundary. A larger repeat or a further search may find a weaker cut. Too few measurements could be compared to pass or fail our energies of oxides' boundaries. The mean error of r²SCAN was 0.83 J/m² for 2 loosely measured polycrystals, MgO and Al₂O₃ (45% of their size). Two or three ordered boundaries stood for each."}], "members": [{"member": "IrO2"}, {"member": "SnO2", "r²SCAN": -0.02}, {"member": "TiO2", "note": "In our r²SCAN runs a stack of (101) twins, which is the α-PbO₂ structure, lies below rutile, so a boundary can gain by growing it.", "r²SCAN": -0.02}]}]}